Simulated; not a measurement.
{"formula": "K2Te3", "space_group": "Pnma", "property": "effective masses", "method": {"name": "r²SCAN+rVV10 without spin–orbit coupling or phonons, as the bare bands' conductivity masses, averaged over each edge's carriers at 300 K", "program": "The DFT code and BoltzTraP2 26.3.1", "known_error": "In our tests against HSE06 with spin–orbit coupling, r²SCAN's mean masses were 8% off for the electrons of 12 semiconductors and 13% off for the holes of nine, which were mostly too light."}, "notes": ["A carrier's mass is the harmonic mean over directions.", "The distance to the next band is the least at one k-point, among the states within 0.1 eV of the edge.", "Spin–orbit coupling on its heavy atoms can change the masses markedly.", "Coordinates of k are in the reciprocal axes of the conventional cell.", "The remaining notes are on the crystal's structure and ground state.", "Without spin–orbit coupling, a narrow gap in r²SCAN+rVV10 of a compound of Sb, Te, Hg or Tl can be too wide as well as too narrow."], "caution": "The crystal's structure or ground state is in some doubt; see the notes after the results.", "values": {"electron_mass_mₑ": 0.28, "electron_masses_by_direction_mₑ": {"along a": 0.13, "along c": 0.33, "along b": 13}, "electron_density_of_states_mass_mₑ": 1.1, "effective_density_of_conduction_states_at_300_K_per_cm3": 2.9e+19, "conduction_bottom_at": "near k = (0, 0, 0.2)", "distance_to_the_next_conduction_band_eV": 0.0, "hole_mass_mₑ": 1.4, "hole_masses_by_direction_mₑ": {"along a": 1.0, "along c": 1.1, "along b": 4.4}, "hole_density_of_states_mass_mₑ": 2.5, "effective_density_of_valence_states_at_300_K_per_cm3": 9.7e+19, "valence_top_at": "near k = (0.22, 0, 0)", "distance_to_the_next_valence_band_eV": 0.0}, "structure": {"cell": {"a": 15.983, "b": 10.077, "c": 4.569}, "sites": [["K", "8d", 0.1232, 0.0296, 0.2199], ["Te", "4c", 0.0169, 0.25, 0.696], ["Te", "4c", 0.2392, 0.25, 0.7915], ["Te", "4c", 0.3767, 0.25, 0.1882]], "relaxed_in": "r²SCAN+rVV10", "starting_structure": "a measured one from the Crystallography Open Database"}, "ground_state": {"method": "r²SCAN+rVV10", "program": "dft", "energy_above_hull_meV_per_atom": 0, "magnetic_order": "none"}, "notes_on_the_results": {"notes": ["The remaining notes are on the crystal's structure and ground state.", "Learned potentials relaxed some other structures of this formula and put them higher, and DFT didn't calculate them, so one may still be lower."]}, "run_times": {"this_property": ["r²SCAN+rVV10 single point with band energies, 7 runs (20 atoms, 36 k-points): from 11 s (bands at 2 k-points) to 74 s (bands at 320 k-points) on 16 vCPUs (AMD EPYC), summing to 5.0 min.", "BoltzTraP2, band interpolation and Boltzmann transport (20 atoms, 8 bands, 620 irreducible k-points): 8 s on 4 vCPUs (AMD EPYC).", "Together these used 81 vCPU-minutes."]}}